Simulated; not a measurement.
{"formula": "BiInS3", "space_group": "Pnma", "property": "doping limits", "method": {"name": "r²SCAN+rVV10 supercells of the charged native defects, at one k-point, corrected for their size, and set against HSE06's band edges", "program": "VASP 6.6.1, with our DFT code for the band edges and the permittivity, and pydefect 0.10.1 for the correction", "known_error": "Where two crystals' limits differed by 0.75 eV or more, the one with the lower value had reached the higher measured carrier density in 26 of 26 p-type pairs, mostly against three oxides, and 36 of 47 n-type ones, and in wide gaps the limits can be too hopeful by 0.7 eV or more."}, "notes": ["The limits are from vacancies of Bi, In and S; interstitial Bi, In and S; the antisites S on Bi, S on In, Bi on In, In on S, Bi on S and In on Bi. Net charges are in brackets, with any spin. With its electrons paired, each is taken at its usual charges, or, if it has none, at growing charges of both signs, up to one that is too great for it, and beyond 4 only as far as its ions' full charges lead. Unpaired electrons are tried where one of those states has a level for them. A listed state needn't be the defect's stable one anywhere in the gap, and at a high charge may include carriers that the host traps beside it. The supercell has 60 atoms, and its images lie 10.1 Å apart. There, at one mean-value k-point, away from Γ, VASP relaxed 78 defect structures with PBEsol, and then, with r²SCAN+rVV10, each defect's best at each charge that it held. A relaxation stops, often at its first step in the second functional, once it is predicted to gain under 4 meV more in the first or 8 meV in the second, and that gain is counted. One that runs out of steps may have up to 50 meV left. The size correction (after Kumagai and Oba) uses a static permittivity of 18 to 35 by axis.", "A limit is the Fermi level at which the first of these native defects costs nothing, and says nothing of whether a dopant dissolves or is shallow.", "The remaining notes are on the crystal's structure and ground state.", "Without spin–orbit coupling, the gap in r²SCAN+rVV10 of a compound of Pb, Bi or Po can be far wider than the real one, as it is in PbTe and Bi₂Te₃.", "With spin–orbit coupling a gap in r²SCAN+rVV10 is usually too narrow, so it needn't be nearer the real one than the gap without."], "caution": "The crystal's structure or ground state is in some doubt; see the notes after the results.", "values": {"host_band_gap_eV": 2.17, "p_type_limit_above_valence_band_eV": null, "n_type_limit_below_conduction_band_eV": -0.08, "growth_for_these_limits": "the best for each doping"}, "structure": {"cell": {"a": 9.333, "b": 3.903, "c": 13.11}, "sites": [["Bi", "4c", 0.0166, 0.25, 0.155], ["In", "4c", 0.1571, 0.25, 0.5428], ["S", "4c", 0.1605, 0.25, 0.9776], ["S", "4c", 0.3053, 0.25, 0.7095], ["S", "4c", 0.4965, 0.25, 0.1153]], "relaxed_in": "r²SCAN+rVV10", "starting_structure": "a calculated one from the Alexandria database"}, "ground_state": {"method": "r²SCAN+rVV10", "program": "our DFT code", "energy_above_hull_meV_per_atom": 0, "magnetic_order": "none"}, "notes_on_the_results": {"notes": ["Aligned by the mean electrostatic potential, HSE06's valence-band top lies 0.31 eV below r²SCAN+rVV10's, and its conduction-band bottom 0.15 eV above r²SCAN+rVV10's, whose gap is 1.72 eV with the supercell's settings. These values leave out spin–orbit coupling, which narrows the ground state's gap by 0.32 eV. The chemical potentials are bounded by the crystal's competing phases, calculated in our DFT code with r²SCAN+rVV10 at 0 K. Any lower form of its own formula is ignored.", "p-type limit: not settled, since the whole cell rearranged around one form of interstitial Bi (5+), which might pin first. The structures that did settle put it at 0.56 eV or more, counted from the valence-band top into the gap. With the Fermi level at that value, interstitial In (3+) costs nothing. This is with chemical potentials, counted from the elements at 0 K, of −1.13 eV for Bi, −1.98 eV for In and 0.00 eV for S, in equilibrium with elemental S and solid Bi₂S₃ from the Materials Project.", "In that growth, with the Fermi level at the valence-band top, the formation energies, in the order in which the donors would pin it, are −1.69 eV for interstitial In (3+), −1.04 eV for the S vacancy (2+), −1.48 eV for interstitial Bi (3+), −2.04 eV for In on S (5+), −0.66 eV for Bi on In (2+), −0.31 eV for Bi on In (+, spin 1/2), −1.42 eV for interstitial Bi (5+), −1.01 eV for In on S (4+, spin 1/2), −0.74 eV for In on S (3+), −0.72 eV for interstitial Bi (4+, spin 1/2), −0.04 eV for interstitial In (2+, spin 1/2), 0.49 eV for S on Bi (2+, spin 1/2), 0.31 eV for S on In (+), 0.36 eV for S on Bi (+), 0.93 eV for In on S (2+, spin 1/2), 1.21 eV for interstitial In (+) and 2.42 eV for In on S (+). Where a defect costs more at a greater charge, by these energies it never takes that charge with the Fermi level in the gap. Interstitial In (3+) has 4 S at 2.37 to 2.44 Å.", "n-type limit: −0.08 eV, counted from the conduction-band bottom into the gap, and so inside the band. Only with the Fermi level there would the Bi vacancy (3−) cost nothing. By HSE06's edges that is too near the edge to tell whether n-type doping is hindered. This is in the growth that favours n-type doping most, with chemical potentials, counted from the elements at 0 K, of 0.00 eV for Bi, −0.85 eV for In and −0.76 eV for S, in equilibrium with elemental Bi and solid Bi₂S₃ from the Materials Project.", "In that growth, with the Fermi level at the conduction-band bottom, the formation energies, in the order in which the acceptors would pin it, are 0.23 eV for the Bi vacancy (3−), 0.44 eV for the In vacancy (3−), 0.53 eV for In on Bi (2−), 1.00 eV for the S vacancy (2−), 0.60 eV for In on Bi (−, spin 1/2), 0.66 eV for Bi on S (−), 2.16 eV for In on S (3−), 1.53 eV for the Bi vacancy (2−, spin 1/2), 1.70 eV for the In vacancy (2−, spin 1/2), 2.05 eV for In on S (2−, spin 1/2), 1.18 eV for the S vacancy (−, spin 1/2), 2.48 eV for interstitial S (2−) and 1.90 eV for In on S (−). Where a defect costs more at a greater charge, by these energies it never takes that charge with the Fermi level in the gap. Around the Bi vacancy (3−), its 6 nearest S (at first 2.66 to 3.09 Å away) move by up to 0.2 Å outwards.", "S on In (3+) and S on In (2+) are left out, since each doesn't hold that charge here, and takes electrons from the valence band or from distant atoms. Interstitial S (−) is left out, since it doesn't hold that charge here, and gives electrons to the conduction band or to distant atoms. Whether a defect holds a charge was tested only in PBEsol or r²SCAN, so a state that is left out might be held with the Fermi level between r²SCAN's band edge and HSE06's. The n-type limit lies beyond r²SCAN's own band edge, so such a state could pin the Fermi level sooner. A hole or an electron in a wide orbital that is made of a band's own states is taken to move with that band's edge from r²SCAN to HSE06. The formation energies above include that change, which is 0.31 eV for S on Bi (2+, spin 1/2).", "The remaining notes are on the crystal's structure and ground state.", "Learned potentials relaxed some other structures of this formula and put them higher, and DFT didn't calculate them, so one may still be lower."]}, "run_times": {"this_property": ["Our DFT code, r²SCAN single point, 2 runs (20 atoms): 10 s (20 k-points) and 20 s (84 k-points) on 4 vCPUs (AMD EPYC).", "Our DFT code, r²SCAN single point with band energies, 2 runs (20 atoms, 20 k-points): 10 s (bands at 32 k-points) and 13 s (bands at 67 k-points) on 16 vCPUs (AMD EPYC).", "Our DFT code, r²SCAN single point with band energies, 3 runs (20 atoms): from 15 s (20 k-points, bands at 10 k-points) to 16 s (20 k-points, bands at 17 k-points) on 4 vCPUs (AMD EPYC), summing to 46 s.", "Our DFT code, HSE06 single point with band energies (20 atoms, 24 k-points, bands at 3 k-points): 90 s on 32 vCPUs (AMD EPYC).", "Our DFT code, r²SCAN DFPT Γ-point phonons, permittivity and Born charges with their ground state (20 atoms, 36 k-points, further k-points of its own for the field's response): 70 s on 16 vCPUs (AMD EPYC).", "pydefect, finite-size charge corrections, 108 runs: 2 to 3 s each on 4 vCPUs, summing to 4.2 min.", "Its runs, timed or not, include those on the perfect crystal, and any on an element, but not those behind its hull of competing phases."]}}